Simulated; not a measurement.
{"formula": "Cu8ZnAl2", "space_group": "P-1", "property": "orbital make-up of the electronic states", "method": {"name": "r²SCAN, with Löwdin's projections of the states", "program": "our DFT code", "known_error": "In our tests on 61 crystals, our DFT code and VASP agreed within 0.05 eV on a centre and 1 point on a share nine times in ten, but another choice of orbitals often changes a share by 10 to 60% of itself, and typically moves a centre by 0.1 eV, or by 0.3 for an early metal's d and 0.7 for a metal's p."}, "notes": ["Our DFT code projects the states on free atoms' orbitals, made orthogonal by Löwdin's method, and our own script averages over energy, so counts and shares are approximate.", "A shell's centre is the mean energy of the middle 80% of its filled states, over all its element's atoms, and its marks are the means around their 10% and 90% points. Its count includes its share of the bonds, so a formally empty shell has one too.", "In our tests against measurement (in arXiv:1505.05245 and arXiv:2007.11150), r²SCAN put the d states of Zn and Cd 1.6 to 3.2 eV too high.", "Energies are from the Fermi level, and states are counted down to −12 eV, or −17 for Zn 3d and Al 3p. A shell may have gaps between its marks, so its centre is a mean and needn't be a level. Weight in a distant band can pull a mark far out, and the centre too.", "Densities of states are of both spins, and are converged to about 5%, except beside narrow peaks and in dips. Those at the Fermi level are averaged over about 0.1 eV, so beside a steep edge they take in its tail."], "caution": "Some of these results are doubtful; see the notes after them.", "values": {"filled_shells": {"Cu 3d": {"electrons_per_atom": 9.8, "centre_eV": -3.43, "lower_mark_eV": -4.8, "upper_mark_eV": -2.3}, "Zn 3d": {"electrons_per_atom": 10.0, "centre_eV": -7.85, "lower_mark_eV": -8.0, "upper_mark_eV": -7.2}, "Al 3p": {"electrons_per_atom": 2.9, "centre_eV": -4.1, "lower_mark_eV": -7.7, "upper_mark_eV": -0.7}}, "states_at_the_fermi_level_per_eV_per_atom": 0.28, "mean_states_per_eV_per_atom_in_ranges_from_the_fermi_level": {"−1.5 to 0 eV": 0.32, "−0.3 to 0 eV": 0.29, "0 to 0.3 eV": 0.27, "0 to 1.5 eV": 0.23}, "shares_at_the_fermi_level_percent": {"Al 3p": 28, "Cu 3d": 23, "the rest": 49}, "states_at_the_fermi_level_per_eV_per_atom_of_its_element": {"Cu 3d": 0.088, "Zn 3d": 0.009, "Al 3p": 0.43}}, "structure": {"cell": {"a": 4.426, "b": 4.474, "c": 6.837, "alpha": 84.07, "beta": 91.66, "gamma": 81.37}, "sites": [["Cu", "2i", 0.0874, 0.4526, 0.1828], ["Cu", "2i", 0.1766, 0.9065, 0.3637], ["Cu", "2i", 0.2713, 0.3647, 0.545], ["Cu", "2i", 0.4562, 0.2732, 0.908], ["Zn", "1a", 0, 0, 0], ["Al", "2i", 0.3733, 0.8145, 0.7221]], "relaxed_in": "r²SCAN", "starting_structure": "a calculated one from the Alexandria database"}, "ground_state": {"method": "r²SCAN", "program": "our DFT code", "energy_above_hull_meV_per_atom": 18, "magnetic_order": "none"}, "notes_on_the_results": {"notes": ["Within 1.5 eV of the Fermi level the density of states, per eV and atom and averaged over about 0.1 eV, is highest (0.42) at the lower end of that range. Within 1.5 eV of the Fermi level it is lowest (0.18) at the upper end of that range.", "The rest of the states lies in shells that aren't named, such as most elements' outer s, or in no orbital, as between the atoms. At the Fermi level it is so large that the named shells are a poor description. Most metals' empty p shells aren't projected on, so their neighbours' counts and shares take in part of that weight."]}, "run_times": {"this_property": ["Our DFT code, r²SCAN single point with density of states (11 atoms, 384 k-points, 2,250-point k-mesh for the density of states): 74 s on 16 vCPUs (AMD EPYC)."]}}